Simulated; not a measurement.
{"formula": "Ba3Ta2MoO9", "space_group": "P-3m1", "property": "electric field gradients and quadrupole couplings", "method": {"name": "r²SCAN+U (U = 2.7 eV on Mo)", "program": "dft", "known_error": "In our tests on 74 crystals, none a known magnet or with a U, 83 quadrupole couplings lay typically 10% from the measured ones, but small ones can be far off, and in four salts with nearly degenerate d orbitals Fe's Mössbauer splittings were mostly 1.6 to 3 times too large."}, "notes": ["The gradients are for atoms at rest. Vzz is the tensor's principal value of largest size. A coupling is the size of eQVzz/h, for the isotope's tabulated quadrupole moment Q (Stone, IAEA, INDC(NDS)-0833, 2021). A site's number counts its element's sites in the structure's order.", "Spin–orbit coupling is left out, which can move the gradients at and beside Ta. In our tests it moved some heavy elements' by next to nothing, and Bi's in Bi₂Se₃ by over half.", "The gradients are those of the magnetic state, whose order, uneven filling of the orbitals or slight distortion can give a site a gradient or an asymmetry that the structure's symmetry forbids. Where it makes a site's atoms differ, the largest is given. An NQR line leaves out the hyperfine field of that order, which would split it.", "The remaining notes are on the crystal's structure and ground state.", "r²SCAN+U can choose the wrong magnetic order, or give one to a crystal that really has none."], "caution": "Some of these results are doubtful; see the notes after them.", "structure": {"cell": {"a": 5.806, "c": 7.126}, "sites": [["Ba", "1a", 0, 0, 0], ["Ba", "2d", "1/3", "2/3", 0.3382], ["Ta", "2d", "1/3", "2/3", 0.8316], ["Mo", "1b", 0, 0, 0.5], ["O", "3e", 0.5, 0, 0], ["O", "6i", 0.1713, 0.8287, 0.6749]], "relaxed_in": "r²SCAN+U (U = 2.7 eV on Mo)", "starting_structure": "a calculated one from the Alexandria database"}, "values": {"sites": {"Ba1": {"Vzz_1e21_V_per_m2": -0.76, "asymmetry": 0.0, "isotope": "137Ba", "quadrupole_coupling_size_MHz": 4.32, "highest_NQR_line_MHz": 2.16}, "Ba2": {"Vzz_1e21_V_per_m2": 0.53, "asymmetry": 0.0, "isotope": "137Ba", "quadrupole_coupling_size_MHz": 3.05, "highest_NQR_line_MHz": 1.53}, "Ta": {"Vzz_1e21_V_per_m2": 1.19, "asymmetry": 0.0, "isotope": "181Ta", "quadrupole_coupling_size_MHz": 91.5, "highest_NQR_line_MHz": 19.6}, "Mo": {"Vzz_1e21_V_per_m2": -0.33, "asymmetry": 0.0, "isotope": "95Mo", "quadrupole_coupling_size_MHz": 0.178, "highest_NQR_line_MHz": 0.053}, "O1": {"Vzz_1e21_V_per_m2": 1.89, "asymmetry": 0.04, "Vzz_axis": "towards a neighbouring Ta", "isotope": "17O", "quadrupole_coupling_size_MHz": 1.17, "highest_NQR_line_MHz": 0.352}, "O2": {"Vzz_1e21_V_per_m2": 2.8, "asymmetry": 0.0, "Vzz_axis": "along its bonds to Mo and Ta", "isotope": "17O", "quadrupole_coupling_size_MHz": 1.74, "highest_NQR_line_MHz": 0.521}}}, "ground_state": {"method": "r²SCAN+U", "program": "dft", "energy_above_hull_meV_per_atom": 54, "magnetic_order": "ferromagnetic"}, "notes_on_the_results": {"notes": ["By Löwdin's projections, O1's p orbital along the axis of Vzz holds 1.63 electrons, and the two across it 1.68 each on average; O2's p orbital along the axis of Vzz holds 1.61 electrons, and the two across it 1.68 each on average. These counts move charge from anions to cations, so they compare only between sites with like neighbours, and to about 0.03 electron. In our tests an imbalance of under 0.2 electron followed the gradient poorly.", "At Ba1, Ba2, Ta and Mo, a coarser mesh of k-points may change the gradient by up to a quarter, or by 0.04 × 10²¹ V/m² where it is small.", "The remaining notes are on the crystal's structure and ground state.", "The lowest calculated mixture of competing phases rests on the fitted energy of Mo, with which that metal's compounds are usually off by 0.1 eV for each of its atoms, and seldom by over 0.3. Alloys and other metal-rich compounds of Mo are left out in r²SCAN+U, and one of them might lower the mixture.", "The Mo ions lie on a symmetry axis and, by a rough count from the net moment, may have their d level partly filled, and no run started from a Jahn–Teller distortion that alternates from ion to ion. So r²SCAN+U could have missed a gap that needs such a distortion, or an order of the orbitals or charges.", "The electrons with a U may settle in several states, and this is the lowest that a search found in this cell.", "The ground state's Fermi level lies about 0.8 eV above a gap of about 1.3 eV, with 1 electron between them for every 15 atoms.", "The crystal comes out as a metal with its U, which suits insulators: a U favours moments, and an order of charges or orbitals that would open a gap can be missed."]}, "run_times": {"this_property": ["r²SCAN+U single point with electric field gradients, 2 runs (15 atoms, spin-polarised): 23 s (525 k-points) and 33 s (972 k-points) on 16 vCPUs (AMD EPYC).", "r²SCAN+U single point (15 atoms, 525 k-points, spin-polarised): 28 s on 16 vCPUs (AMD EPYC).", "Together these used 22 vCPU-minutes."]}}